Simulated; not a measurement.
{"film": "amorphous In–Ga–Zn oxide (In:Ga:Zn = 1:1:2)", "defect": "one added H", "method": "Plane-wave PAW DFT in VASP 6.6.1, with the potentials In_d, Ga_d_GW, Zn, O and H, at 450 eV, in a periodic amorphous cell of about 72 metal atoms, made self-consistent at the one k-point (¼, ¼, ¼). Each run begins with a rough one in PBEsol, which in a charged cell gives a BRMIX warning, as it starts from neutral atoms. Every run is a single point at a structure that r²SCAN relaxed in our DFT code, in a cell that a learned potential had quenched. A defect's structure is a minimum from a search about one site. It needn't be the lowest there, nor its charge the stable one. The cell has one defect for about 100 O, and a uniform background cancels any charge. Its O are matched to the perfect film's by the least movement, which also names any vacant site, and a distance from the defect is from the nearest of that site and its H. r²SCAN and LAK are meta-GGAs, and HSE06 is a screened hybrid. A shift is a core electron's binding energy, as XPS sees it, less its element's mean in the perfect cell. An initial-state shift has no hole, and is that of the depth of r²SCAN's 1s level, for the metals too. A shift with the hole comes from the cost in total energy of taking an electron from one atom's O 1s, In 3d, Ga 2p or Zn 2p shell and out of the cell, while the valence electrons relax, without spin, and the atoms and the other core electrons are held. That cost less the 1s level's depth is set against its mean over eight O, or two atoms of that metal, drawn at random from the perfect cell, and the difference is added to the initial-state shift. A defect's cell is aligned with the perfect one on the levels of the half of the atoms that lie furthest from the defect. The atoms described are any hydroxyl's O, the nearest metal to any H on metal and, where electrons are trapped, the nearby metal or pair of metals whose spheres gain most s electrons in r²SCAN. Beside an H, those must also match the metals that hold the electrons in our DFT code. If that leaves no O or no metal, the most changed one is added, which is that within 4 Å whose 1s level the defect moves most, up or down. In, Ga and Zn count as bonded to O within 2.65, 2.35 and 2.5 Å, and to H within 2.45, 2.2 and 2.25, and H to O within 1.3.", "film's_making": "The film is modelled by 8 cubic, periodic and stoichiometric cells of 162 atoms, with no surface and no hydrogen of their own. A learned potential cooled each from a melt, at 30 K/ps from 1,900 to 700 K, at no pressure. Most compositions were cooled more slowly, but those like this one then tend to crystallise. r²SCAN relaxed the cells to zero pressure, though a cube keeps a shear stress of about 1 GPa, and aged them: it put a vacancy (neutral, and +2) or a proton at each O, or a hydride beside each metal atom, relaxed, undid that and relaxed again, and kept any form that was over 0.04 eV lower with no O–O or metal–metal bond. A wider search can still find lower ones. A sputtered or ALD film isn't made so, and its structure may differ.", "known_errors": "An initial-state shift can have the wrong sign beside a defect: in our first 450 or so defects, r²SCAN's hole added 0.4 to 1.0 eV at a hydroxyl, and took 0.3 to 1.0 eV from a metal with trapped electrons, 0.2 ± 0.1 from a hydride's metal and 0.1 ± 0.2 from an O beside a vacancy. Beside a charged defect that was alone, with no free carriers, the shifts would be roughly 0.2 eV higher for each positive charge and lower for each negative one, which can be 100% of them, and that isn't added. The few drawn atoms leave the zero of the shifts with a hole unsure by about 0.04 eV, or 8% of a shift of 0.5 eV. In five defects' cells, a cutoff of 600 eV or four k-points moved r²SCAN's shifts by at most 0.01 eV, or 2% of their mean size. Between gases, such shifts were within about 5% of those of PySCF with all electrons, though each metal had only two or three gases. No larger cell was tried, and no second code has repeated a film.", "lab_check": "Against hydroxyls' measured O 1s shifts in eight crystalline hydroxides and oxyhydroxides, r²SCAN's were 14% (0.16 eV) off on average, mostly too small, which passes our bar of 25%. LAK's and HSE06's were 12% off. In amorphous InGaZnO₄, ZnGa₂O₄ and ZnAl₂O₄, seven separations of O 1s from a metal's line, less the same in that metal's own oxide, were 92% (0.23 eV) off in r²SCAN, which misses that bar, though the sources themselves scatter by 0.1 to 0.3 eV. The shifts of metal–metal bonds in GaSe and InSe had the right sign and were 33% too small, but are too few for a test. No shift at a vacancy or a hydride was checked.", "series": "XPS shifts: added H atoms in amorphous In–Ga–Zn oxide (In:Ga:Zn = 1:1:2)", "cell": {"name": "cell 7, site 108", "atoms_with_no_defect": "In18 Ga18 Zn36 O90", "side_Å": 12.91, "film's_density_g/cm³": 5.67}, "charge": "−1", "hydrogen_is": "a hydroxyl", "atoms_within_4_Å_of_the_defect_or_described_below,_by_their_numbers_in_this_cell,_xyz_in_Å": "H 162: 0.00 0.00 0.00; O 101: 0.78 -0.32 0.52; O 108: -1.67 0.40 -0.51; Zn 51: 0.43 0.31 2.49; Zn 48: 0.31 -2.28 1.19; Ga 35: -1.78 -0.76 -1.95; O 84: -0.09 -1.42 -2.46; In 7: 2.93 0.02 0.29; Zn 52: -1.68 2.33 -0.98; In 5: 1.63 2.18 -1.69; Zn 58: -2.94 1.07 0.95; O 144: 2.69 0.33 -1.97; Ga 21: -1.82 -1.69 2.26; O 118: 0.31 2.29 2.49; O 147: 2.62 2.15 0.26; O 86: -0.06 3.28 -1.19; O 100: 2.58 0.45 2.45; O 146: -0.26 -3.61 -0.27; O 87: 2.33 -2.28 1.69; O 161: -2.80 -0.07 2.52; O 85: -2.26 2.97 0.85; Ga 26: 0.11 -3.25 -2.05; In 11: 1.32 -0.37 -3.67; O 154: -2.79 -2.25 -1.63; O 122: 0.71 1.66 -3.52", "about_this_form": ["The perfect film here is a lower form of the cell, to which the search for this defect led, though the drawn atoms are the first form's.", "Its H is bonded as at charge +1, and metals nearby trap the two further electrons. Except in Ga-rich films with no In, such forms nearly always lie over their site's form at +1 in HSE06, even with the Fermi level at the conduction edge.", "The film doesn't go back once this defect is undone, so its changes include a lasting rearrangement."], "atoms": [{"line": "O 1s of atom 101", "is": "a hydroxyl's O", "neighbours_(and_how_many_O_each_metal_has)": "Zn at 2.10 Å (4 O), Zn at 2.13 Å (4 O), In at 2.19 Å (5 O); H at 0.989 Å", "from_the_defect_Å": 0.99, "in_the_perfect_film": "Ga at 1.80 Å (4 O), Zn at 1.88 Å (4 O), Zn at 1.88 Å (4 O)", "moved_from_there_Å": 2.0, "initial-state_shift_in_r²SCAN_eV": 0.69, "of_which_the_change_from_the_perfect_film_eV": 0.61, "shift_with_the_hole_eV": {"r²SCAN": 1.0, "LAK": 1.11, "HSE06": 1.0}}, {"line": "Ga 2p of atom 21", "is": "a metal with a share of the trapped electrons", "neighbours": "O at 1.89, 1.91 and 1.92 Å; nearest metal Zn at 2.45 Å", "from_the_defect_Å": 3.36, "in_the_perfect_film": "O at 1.80, 1.83, 1.86 and 1.87 Å; nearest metal Ga at 2.96 Å", "moved_from_there_Å": 0.22, "s_electrons_gained_in_r²SCAN": 0.11, "initial-state_shift_in_r²SCAN_eV": -0.03, "of_which_the_change_from_the_perfect_film_eV": 0.14, "shift_with_the_hole_eV": {"r²SCAN": -0.64, "LAK": -0.64, "HSE06": -0.7}}], "other_atoms_within_4_Å": {"columns": "the atom (and its neighbours), its distance from the defect in Å, its initial-state shift in r²SCAN, and the change in that from the perfect film, in eV", "rows": ["O 108 (GaZn2) 1.80 0.12 0.39", "Zn 51 (4 O) 2.55 0.59 0.60", "Zn 48 (4 O) 2.59 0.77 0.38", "Ga 35 (4 O) 2.74 0.01 0.12", "O 84 (InGa2) 2.84 0.53 -0.10", "In 7 (5 O, was 6 O) 2.95 0.48 0.40", "Zn 52 (4 O) 3.04 -0.15 0.26", "In 5 (5 O) 3.20 0.06 0.27", "Zn 58 (4 O) 3.27 0.30 0.21", "O 144 (In3Zn, was In3) 3.35 0.19 0.56", "O 118 (InGaZn2) 3.40 -0.23 0.08", "O 147 (In4) 3.40 0.07 0.17", "O 86 (InGaZn) 3.49 0.34 0.14", "O 100 (In3Zn) 3.58 0.20 -0.15", "O 146 (InGaZn2, was GaZn2) 3.62 0.22 -0.25", "O 87 (InGaZn) 3.67 0.35 0.12", "O 161 (Ga2Zn) 3.77 0.27 -0.09", "O 85 (InZn3) 3.83 -0.02 0.15", "Ga 26 (4 O) 3.84 0.08 -0.05", "In 11 (5 O) 3.92 0.14 -0.17", "O 154 (InGaZn2) 3.94 -0.20 0.00", "O 122 (In2Ga) 3.96 -0.11 0.05"]}, "initial-state_shifts_in_r²SCAN_of_the_cell's_89_O_other_than_a_hydroxyl's": {"mean_change_from_the_perfect_film_of_the_13_within_4_Å_eV": 0.08, "greatest_eV": {"here": 0.82, "at_the_same_sites_in_the_perfect_film": 0.81}, "number_over_+0.8_eV": {"here": 1, "at_the_same_sites_in_the_perfect_film": 1}}, "rough_addition_to_the_shifts_beside_the_defect_if_it_were_alone,_with_no_background_or_free_carriers,_as_a_point_charge_in_the_film's_calculated_static_permittivity_eV": -0.23, "mean_seconds_for_one_hole_on_16_vCPUs,_with_the_last_two_starting_from_r²SCAN's_orbitals": {"the start in PBEsol": 272, "r²SCAN": 448, "LAK": 540, "HSE06": 2815}, "run_times": ["r²SCAN ground state, with core levels and field gradients, in VASP, 2 runs (162 to 163 atoms): 584 to 815 s each on 16 vCPUs (AMD EPYC, Intel Xeon).", "single points with a core hole in r²SCAN, then LAK, then HSE06, in VASP, 2 runs (163 atoms): 3,943 to 4,212 s each on 16 vCPUs (AMD EPYC).", "LAK ground state, with core levels and field gradients, in VASP (163 atoms): 658 s on 16 vCPUs (AMD EPYC).", "HSE06 ground state, with core levels and field gradients, in VASP (163 atoms): 3,608 s on 16 vCPUs (Intel Xeon)."]}